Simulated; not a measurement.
{"formula": "In2S3", "space_group": "P-3m1", "property": "Bader charges", "method": {"name": "r²SCAN+rVV10, with Bader's analysis of the density", "program": "our DFT code", "known_error": "In our tests on over 100 crystals, our DFT code's and VASP's mean charges of an element differed by 0.01 e in the median, and by about 0.3 e at most, in perchlorates, where our DFT code's match a calculation with all the electrons."}, "notes": ["Sites are numbered by element in the order of the structure's list, and are given only where an element's atoms differ by 0.05 e or more.", "A Bader charge is not an oxidation state: in a salt it's usually smaller, and in an alloy it also counts how the atoms share the space.", "Our own script averages the atoms' charges, and gives any maximum of the density on a bond between two like atoms of a non-metal or metalloid to those atoms."], "caution": "The crystal's structure or ground state is in some doubt; see the notes after the results.", "values": {"mean_charges_e": {"In": 1.41, "S": -0.94}, "charges_of_unlike_sites_e": {"S1": -1.1, "S2": -0.87}, "mean_basin_volumes_Å3": {"In": 15.5, "S": 27.4}}, "structure": {"cell": {"a": 3.801, "c": 9.056}, "sites": [["In", "2d", "1/3", "2/3", 0.1964], ["S", "1a", 0, 0, 0], ["S", "2d", "1/3", "2/3", 0.669]], "relaxed_in": "r²SCAN+rVV10", "starting_structure": "a calculated one from the Alexandria database"}, "ground_state": {"method": "r²SCAN+rVV10", "program": "our DFT code", "energy_above_hull_meV_per_atom": 34, "magnetic_order": "none"}, "notes_on_the_results": {"notes": ["The remaining notes are on the crystal's structure and ground state.", "The crystal lies 34 meV per atom above another structure of this formula, a measured one (COD 4000813) in space group I4_1/amd.", "At its size, the gap in r²SCAN+rVV10 is typically 20 to 40% too narrow, by our tests, and can be under half the real one."]}, "run_times": {"this_property": ["Our DFT code, r²SCAN+rVV10 single point with Bader charges (5 atoms, 400 k-points): 7 s on 4 vCPUs (AMD EPYC)."]}}